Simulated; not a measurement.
{"formula": "Ba3Tm2O5Cl2", "space_group": "I4/mmm", "property": "relaxed structure and formation energy", "method": {"name": "r²SCAN", "program": "our DFT code", "known_error": "On compounds of trivalent lanthanides with 4f in the core in our tests, it missed measured volumes by 1.5% and five formation enthalpies by 0.1 eV per atom on average. Its competing phases and elements may have used one too. Put on one zero, their energies agreed within 0.13 meV per atom in nine of ten, but about one magnetic run in fifty ended in another state."}, "notes": ["The hull is built from a list of measured and predicted phases of these elements, in the same method. Most of those were relaxed by a learned potential and then loosely by DFT, which in a few left the potential's cell as it was.", "A label such as Ba1 counts that element's sites, in the structure's order.", "Our list of phases has no other structure of this formula, so none was compared.", "Tm is calculated as trivalent, with its 4f electrons held in the core, so their moment and levels are left out. Its PAW file is pslibrary's, regenerated with an added f projector that was set by agreement with VASP.", "Holding 4f in the core leaves false steps in formation energy from one lanthanide to the next. In our tests against measurement, and relative to La₂O₃, the sesquioxides in plain r²SCAN are bound too weakly by 0.4 eV for each Pr, 0.25 for Nd and 0.1 for Sm, and too strongly by up to 0.1 for Tb to Er and 0.2 for Tm. Gd's and Lu's, with 4f in the valence, are 0.15 and 0.2 too weak on that scale. The steps are smaller in alloys. The energy above the hull mostly cancels these steps. A frozen 4f shell overstates the lanthanides' contraction. In our r²SCAN tests against measured cells, insulators' volumes were typically 2% too large with Pr or Nd and 1 to 2% too small with Dy to Tm, against 0.5% too large with Y, La or Lu. Tm's empty 4f level may really lie below the conduction band, and narrow the gap.", "The gap in r²SCAN is usually too narrow, unless a real 4f level lies inside it."], "caution": "Some of these results are doubtful; see the notes after them.", "structure": {"cell": {"a": 4.365, "c": 24.783}, "sites": [["Ba", "2a", 0, 0, 0], ["Ba", "4e", 0, 0, 0.1609], ["Tm", "4e", 0, 0, 0.4159], ["O", "2b", 0, 0, 0.5], ["O", "8g", 0, 0.5, 0.0949], ["Cl", "4e", 0, 0, 0.2958]], "relaxed_in": "r²SCAN", "before_relaxation": {"source": "a calculated one from the Open Quantum Materials Database", "space_group": "I4/mmm", "cell": {"a": 4.371, "c": 24.684}, "sites": [["Ba", "2a", 0, 0, 0], ["Ba", "4e", 0, 0, 0.1627], ["Tm", "4e", 0, 0, 0.415], ["O", "2b", 0, 0, 0.5], ["O", "8g", 0, 0.5, 0.0962], ["Cl", "4e", 0, 0, 0.2944]]}}, "values": {"formation_energy_eV_per_atom": -3.4, "energy_above_hull_meV_per_atom": 0, "band_gap_eV": 4.28, "gap_is_direct": true, "least_direct_gap_eV": 4.28, "density_g_per_cm3": 6.34, "volume_Å3_per_atom": 19.67, "magnetic_order_without_4f_moments": "none", "dimensions_of_bonding": 3, "is_polar": false, "nearest_neighbours_Å": {"Tm–O": 2.08, "Ba–O": 2.73, "Tm–Cl": 2.98}, "neighbours": {"Ba1": "12 O (4 at 3.09 and 8 at 3.21 Å) [BaO₁₂ cuboctahedron]", "Ba2": "4 O at 2.73 Å and 5 Cl (4 at 3.27 and 1 at 3.34 Å)", "Tm": "5 O (1 at 2.08 and 4 at 2.20 Å) and 1 Cl at 2.98 Å [TmO₅Cl octahedron, uneven bonds, angles 83 to 97°]", "O1": "2 Tm at 2.08 Å (180° apart) and 4 Ba at 3.09 Å", "O2": "2 Tm at 2.20 Å (166° apart) and 4 Ba (2 at 2.73 and 2 at 3.21 Å)", "Cl": "1 Tm at 2.98 Å and 5 Ba (4 at 3.27 and 1 at 3.34 Å)"}, "shortest_distances_of_other_pairs_Å": {"Ba–Tm": 3.63, "Ba–Ba": 3.99}, "lowest_mixture_of_other_formulas": [{"formula": "Ba2TmO3Cl", "space_group": "P4/nmm", "share_of_atoms": 0.729, "formation_energy_eV_per_atom": -3.324, "structure_is_by_analogy": true}, {"formula": "Tm2O3", "space_group": "Ia-3", "share_of_atoms": 0.156, "formation_energy_eV_per_atom": -4.015, "structure_is_from": "the Materials Project"}, {"formula": "Ba4OCl6", "space_group": "P6_3mc", "share_of_atoms": 0.115, "formation_energy_eV_per_atom": -2.983, "structure_is_from": "the Materials Project"}], "energy_above_that_mixture_meV_per_atom": -7}, "notes_on_the_results": {"notes": ["A learned potential took the relaxation's first steps, and DFT finished it. Its relaxation looked for no distortion of lower symmetry, except any that an order of spins or orbitals brings. A separate calculation of its harmonic phonons, in the same method, gave an imaginary mode. That may mean that the crystal would distort at 0 K. These values are for the structure as given.", "Through its 12 O, Ba1 shares faces with 6 Ba and 8 Tm, and corners with 12 Ba. Through its 4 O and 5 Cl, Ba2 shares faces with 5 Ba and 4 Tm, edges with 4 Ba, and corners with 8 Ba and 1 Tm. Through its 5 O and 1 Cl, Tm shares faces with 8 Ba, and corners with 1 Ba and 5 Tm (Tm–O–Tm 166 to 180°).", "The formation energy is relative to bcc Ba, hcp Tm (taken without spin, though weak 5d moments would lower that metal by about 25 meV per atom in r²SCAN with 4f frozen), O₂ molecules and Cl₂ molecules.", "The relaxed crystal is itself among the listed phases, one from OQMD.", "No moments survive from a start with parallel spins.", "The band gap is direct, at the zone-boundary point k = (0, 0, 1). The valence bands are as high at Γ, to within 0.01 eV. Here k is in the reciprocal axes of the conventional cell."]}, "run_times": {"relaxation_and_ground_state": ["Our DFT code, r²SCAN single point, 2 runs (12 atoms): 8 s (49 k-points, spin-polarised) and 10 s (144 k-points) on 4 vCPUs (AMD EPYC).", "Our DFT code, r²SCAN relaxation (12 atoms, 49 k-points, 4 steps): 12 s on 4 vCPUs (AMD EPYC).", "Our DFT code, r²SCAN single point with band energies, 2 runs (12 atoms, 49 k-points): 8 s (bands at 6 k-points) and 15 s (bands at 44 k-points) on 4 vCPUs (AMD EPYC).", "Together these used 3.5 vCPU-minutes."]}}